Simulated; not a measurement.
{"formula": "Na2TlPuBr8", "space_group": "P2/m", "property": "magnetic ordering temperature, exchange couplings and magnons", "method": {"name": "r²SCAN+U (U = 1 eV on Pu) fit to collinear orders' energies, with a classical Monte Carlo", "program": "The DFT code and UppASD 6.0.2", "known_error": "Our tests had too few crystals with such spins to give its error."}, "notes": ["These values belong to the calculated collinear order, which may well not be the real one, and another order would have others.", "The couplings are from the energies of collinear orders, with the relaxed crystal held. 14 runs were made, in cells of up to 24 atoms. The k-meshes have 30 to 36 points.", "The Curie–Weiss temperature is much rougher than an ordering temperature, and can have the wrong sign where couplings compete.", "With the same couplings, quantum spins S would have mean-field and Curie–Weiss temperatures (S + 1)/S times as large as these classical ones.", "With a U the couplings and magnons may still be too strong. Classical spins order too low, which can hide that in the temperature.", "The remaining notes are on the crystal's structure and ground state.", "The ground state's two gaps alone don't show whether spin–orbit coupling has inverted the bands.", "With spin–orbit coupling a gap in r²SCAN+U is usually too narrow, unless the bands are inverted, so it needn't be nearer the real one than the gap without.", "r²SCAN+U can choose the wrong magnetic order, or give one to a crystal that really has none."], "caution": "Some of these results are doubtful; see the notes after them.", "values": {"neel_temperature_K": null}, "structure": {"cell": {"a": 6.646, "b": 8.707, "c": 6.855, "beta": 93.52}, "sites": [["Na", "2i", 0, 0.25, 0], ["Tl", "1g", 0.5, 0, 0.5], ["Pu", "1h", 0.5, 0.5, 0.5], ["Br", "2m", 0.2571, 0, 0.1741], ["Br", "2n", 0.2403, 0.5, 0.159], ["Br", "4o", 0.2698, 0.2436, 0.6544]], "relaxed_in": "r²SCAN+U (U = 1 eV on Pu)", "starting_structure": "a calculated one from the Alexandria database"}, "ground_state": {"method": "r²SCAN+U", "program": "dft", "energy_above_hull_meV_per_atom": 31, "magnetic_order": "antiferromagnetic", "kind_of_order_is_decided_in_this_method": false}, "notes_on_the_results": {"notes": ["Because of the f moments of Pu, none of the figures below is given as a value.", "They are fitted to E = −Σ J e·e over pairs of unit vectors, so a positive J favours parallel spins. There are 4 couplings, out to 9.3 Å, which take in those of longer bonds. Of the couplings, 1 is too small to tell from none, and taken as none. The fit misses the energies by 0.01 meV per spin, where those energies span 0.53 meV per spin. The spins are Pu 5.0 μB, by the orders' net moments. Spin–orbit coupling is left out, and the functional describes the f moments of Pu badly, so what follows may be far from the truth.", "The chief couplings in meV, each with the first atom's number of such neighbours and how their spins lie: Pu–Pu +0.01 (2 at 6.86 Å, parallel), −0.09 (2 at 8.71 Å, opposed), −0.17 (2 at 9.25 Å, opposed).", "All of one atom's couplings add up to: Pu +0.54 meV. In such a sum each counts as positive where it favours this order. In the model, parallel spins lie 0.51 meV per spin above this order, with the structure held.", "In the model this order is stable against every small turn, so no spiral, canting or other order lies lower.", "In a classical Monte Carlo (UppASD) it orders at 1.2 K, against 2.1 K in mean field. The order's stiffness depends on distant couplings, which stand in for all longer ones, so the Monte Carlo's figure is rough. The Curie–Weiss temperature is −1.9 K for these classical spins.", "Magnons, by UppASD's linear spin-wave theory without anisotropy: their band is 0.23 meV wide, and long waves travel at 0.24 km/s in the fastest direction and 0.04 in the slowest. But the long waves depend too much on distant couplings for that to be given as a value.", "The remaining notes are on the crystal's structure and ground state.", "The crystal's relaxation moved far from the starting structure.", "The ground state's moments on plutonium are the spins alone, without the orbital moments that spin–orbit coupling brings. The real moments on plutonium, and their order, may be quite different, or they may vanish.", "The magnetic order is undecided, since the lowest states are too close to rank with confidence."]}, "run_times": {"this_property": ["r²SCAN+U single point, 14 runs (24 atoms, spin-polarised): from 36 s (36 k-points) to 2.5 min (30 k-points) on 16 vCPUs (Intel Xeon), summing to 15 min.", "UppASD, classical Heisenberg Monte Carlo temperature scan with the model's ground state and spin waves (2 spins and 6 couplings per cell, supercells of some thousands of spins): 22 s on 16 vCPUs (AMD EPYC).", "Together these used 4.1 vCPU-hours."]}}